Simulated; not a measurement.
{"formula": "BC9N2Br2Cl5F2", "space_group": "P-1", "property": "Bader charges", "method": {"name": "r²SCAN+rVV10, with Bader's analysis of the density", "program": "our DFT code", "known_error": "In our tests on over 100 crystals, our DFT code's and VASP's mean charges of an element differed by 0.01 e in the median, and by about 0.3 e at most, in perchlorates, where our DFT code's match a calculation with all the electrons."}, "notes": ["Sites are numbered by element in the order of the structure's list, and are given only where an element's atoms differ by 0.05 e or more.", "A Bader charge is not an oxidation state: in a salt it's usually smaller, and in an alloy it also counts how the atoms share the space.", "Our own script averages the atoms' charges, and gives any maximum of the density on a bond between two like atoms of a non-metal or metalloid to those atoms."], "caution": "The crystal's structure or ground state is in some doubt; see the notes after the results.", "structure": {"cell": {"a": 8.784, "b": 9.033, "c": 9.602, "alpha": 97.52, "beta": 105.86, "gamma": 107.38}, "sites": [["B", "2i", 0.2339, 0.0172, 0.2896], ["C", "2i", 0.228, 0.7963, 0.0853], ["C", "2i", 0.3391, 0.7478, 0.0255], ["C", "2i", 0.3483, 0.675, 0.4552], ["C", "2i", 0.3777, 0.2478, 0.5249], ["C", "2i", 0.3964, 0.8999, 0.6766], ["C", "2i", 0.4424, 0.8104, 0.5757], ["C", "2i", 0.4623, 0.6388, 0.3935], ["C", "2i", 0.4851, 0.9666, 0.214], ["C", "2i", 0.5008, 0.8551, 0.1046], ["N", "2i", 0.3142, 0.9247, 0.1988], ["N", "2i", 0.3885, 0.1459, 0.4161], ["Br", "2i", 0.1195, 0.5583, 0.3782], ["Br", "2i", 0.3091, 0.1576, 0.9377], ["Cl", "2i", 0.0164, 0.712, 0.0219], ["Cl", "2i", 0.1908, 0.8464, 0.6668], ["Cl", "2i", 0.1961, 0.2347, 0.5579], ["Cl", "2i", 0.2846, 0.586, 0.8868], ["Cl", "2i", 0.42, 0.4869, 0.2489], ["F", "2i", 0.1429, 0.0906, 0.2008], ["F", "2i", 0.1347, 0.9146, 0.3503]], "relaxed_in": "r²SCAN+rVV10", "starting_structure": "a measured one from the Crystallography Open Database"}, "values": {"mean_charges_e": {"B": 2.44, "C": 0.31, "N": -1.47, "Br": 0.07, "Cl": -0.14, "F": -0.86}, "charges_of_unlike_sites_e": {"C1": 0.71, "C2": 0.17, "C3": -0.02, "C4": 0.69, "C5": 0.15, "C6": 0.47, "C7": 0.17, "C8": 0.47, "C9": -0.03, "Cl1": -0.11, "Cl2": -0.12, "Cl3": -0.11, "Cl4": -0.18, "Cl5": -0.17}, "mean_basin_volumes_Å3": {"B": 1.2, "C": 8.7, "N": 11.6, "Br": 32.6, "Cl": 27.8, "F": 16.3}}, "ground_state": {"method": "r²SCAN+rVV10", "program": "our DFT code", "energy_above_hull_meV_per_atom": 133, "magnetic_order": "none"}, "notes_on_the_results": {"notes": ["The remaining notes are on the crystal's structure and ground state.", "In our tests on crystals of molecules, so narrow a gap in r²SCAN+rVV10 was typically 25 to 40% narrower than HSE06's, which may itself be too narrow."]}, "run_times": {"this_property": ["Our DFT code, r²SCAN+rVV10 single point with Bader charges (42 atoms, 72 k-points): 55 s on 16 vCPUs (Intel Xeon)."]}}